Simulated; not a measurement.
{"formula": "TiCoSn", "space_group": "F-43m", "property": "relaxed structure and ground state", "method": {"name": "r²SCAN+D4", "program": "dft", "in_general": "The crystal is relaxed with density functional theory in a plane-wave PAW code, using r²SCAN+D4, with spin. That is r²SCAN, a meta-GGA functional, with the D4 correction for dispersion forces. DFT starts from a learned potential's guess (PET-MAD or PET-OMat) where that lies near the starting structure, and from the starting structure too where the guess goes far. A few collinear magnetic orders are tried wherever a moment survives, and the relaxation keeps the starting symmetry unless such an order lowers it. All this is at 0 K, for perfectly ordered crystals, without zero-point energy, spin–orbit coupling or a Hubbard U. D4 adds an attraction between pairs of atoms, whose strength goes by their elements, their numbers of neighbours and their estimated charges, and a term for triples. For many elements the pairs' strength can change abruptly with the number of neighbours, which put steps of up to 40 meV per atom in the energies of their measured crystals as we scaled the cells. Such steps turned up with Be, Na, Mg, K, Ca, Cr, Mn, Fe, Co, Ni, Rb, Sr, Tc, Ru, Pd, In, Sn, Cs, Ba, Eu, Re, Os, Tl and Pb, though seldom with some of them. Smaller ones, of up to about 7 meV per atom, also turned up with some of the other elements, most often Mo and W.", "caveats": ["Grey tin, the reference for Sn, really lies about 0.02 eV per atom below white tin, the metal (Mehl et al., arXiv:2010.07168), and r²SCAN makes that 0.13. So a metal's formation energy can be about 0.1 eV too high for each Sn atom, as our fit to measured intermetallics also finds, with a wide scatter. That changes its energy above competing phases only as far as elemental Sn is one of those competing phases.", "In our tests, without D4, r²SCAN made most magnetic metals' net moments too large, a few by over half. A weak moment can be several times too large, and even a large one may not be real.", "r²SCAN puts the magnetic metals Cr, Fe and Co too low in energy beside many of their compounds, so one that has been made can seem unstable, most of all where that element is among its competing phases. In our tests, the formation energies of CoSb, Co₂P, Zr₂Co, HfCo₂, FeGe, FeSi and Cr₃Si lay about 0.1 to 0.2 eV per atom above measured ones, but those of Pt's alloys with Cr or Fe (CrPt₃, FePt, FePt₃ and Fe₃Pt) lay about as far below."]}, "notes": ["r²SCAN puts the magnetic metals Cr, Fe and Co too low in energy beside many of their compounds, so one that has been made can seem unstable, most of all where that element is among its competing phases. In our tests, the formation energies of CoSb, Co₂P, Zr₂Co, HfCo₂, FeGe, FeSi and Cr₃Si lay about 0.1 to 0.2 eV per atom above measured ones, but those of Pt's alloys with Cr or Fe (CrPt₃, FePt, FePt₃ and Fe₃Pt) lay about as far below. Grey tin, the reference for Sn, really lies about 0.02 eV per atom below white tin, the metal (Mehl et al., arXiv:2010.07168), and r²SCAN makes that 0.13. So a metal's formation energy can be about 0.1 eV too high for each Sn atom, as our fit to measured intermetallics also finds, with a wide scatter. That changes its energy above competing phases only as far as elemental Sn is one of those competing phases.", "In our tests, without D4, r²SCAN made most magnetic metals' net moments too large, a few by over half. A weak moment can be several times too large, and even a large one may not be real.", "The dispersion term of r²SCAN+D4 can change abruptly with an atom's number of neighbours. As we scaled measured crystals' cells, this put steps of up to 9 meV per atom in the energies of some with Co, and of up to 7 meV per atom in the energies of some with Sn. We didn't check this crystal or its elements' references for such a step. One could make its cell and energy wrong."], "values": {"volume_Å3_per_atom": 17.25, "density_g_per_cm3": 7.23, "formation_energy_eV_per_atom": -0.294, "band_gap_eV": 0.0, "magnetic_order": "antiferromagnetic", "net_spin_moment_μB_per_formula_unit": 0.0, "largest_atomic_spin_moment_μB": 0.98}, "structure": {"cell": {"a": 5.916}, "sites": [["Ti", "4a", 0, 0, 0], ["Co", "4c", 0.25, 0.25, 0.25], ["Sn", "4b", 0.5, 0.5, 0.5]], "relaxed_in": "r²SCAN+D4", "starting_structure": "a calculated one from the Materials Project", "before_relaxation": {"space_group": "F-43m", "cell": {"a": 5.951}, "sites": [["Ti", "4a", 0, 0, 0], ["Co", "4c", 0.25, 0.25, 0.25], ["Sn", "4b", 0.5, 0.5, 0.5]]}}, "notes_on_the_results": {"notes": ["Relaxed TiCoSn: space group F-43m, 3 atoms in the primitive cell, 17.25 Å³ per atom, 7.23 g/cm³", "Neighbours: Ti has 4 Co at 2.56 Å and 6 Sn at 2.96 Å. Co has 4 Sn at 2.56 Å and 4 Ti at 2.56 Å. Sn has 4 Co at 2.56 Å and 6 Ti at 2.96 Å.", "Formation energy: −0.294 eV per atom, from ω-Ti (space group P6/mmm; r²SCAN+D4 puts this form 18 meV per atom lower than hcp Ti), ferromagnetic fcc Co (space group Fm-3m; r²SCAN+D4 puts this form 26 meV per atom lower than hcp Co) and grey Sn (space group Fd-3m).", "Magnetism: antiferromagnetic, with no net moment. Spins are opposed in 2/3 of the Co–Co pairs at 4.18 Å and in none at 5.92 Å. The spins form alternating (100) layers, 3.0 Å apart. The moments within atomic spheres, whose radii are about 0.4 of each atom's shortest bond and so grow with it, are Co ±0.98 μB.", "This is the lowest state found from five collinear starts. On the structure relaxed from parallel spins, rougher runs with fewer k-points give the states these energies in meV per Co, by the share of Co–Co pairs that are opposed: this order (2/3 at 4.18 Å and none at 5.91 Å), −20; 2/3 at 4.18 Å and 1/3 at 5.91 Å, −18.5; parallel, 0; half at 4.18 Å and all at 5.91 Å, +26. With each relaxed and with the full k-points, this state lies 22 meV per Co below parallel spins. The list leaves out the state without moments, which lies at +55.", "Band gap (r²SCAN+D4): none, so it is a metal. The density of states at the Fermi level, averaged over about 0.1 eV, is 1.42 per eV per atom."]}, "run_times": {"this_calculation": ["The learned potential PET-OMat, first guess at the structure, which DFT may not use (3 atoms): 9 s on 4 vCPUs (AMD EPYC).", "r²SCAN+D4 single point, 8 runs: from 7 s (3 atoms, 6×6×6 k-mesh, spin-polarised) to 57 s (12 atoms, 216 k-points, spin-polarised, light settings) on 4 vCPUs (Intel Xeon), summing to 3.1 min.", "r²SCAN+D4 single point (6 atoms, 2,048 k-points, spin-polarised): 23 s on 16 vCPUs (Intel Xeon).", "r²SCAN+D4 relaxation (3 atoms, 9×9×9 k-mesh, spin-polarised, 4 steps): 16 s on 4 vCPUs (Intel Xeon).", "r²SCAN+D4 relaxation, 2 runs (spin-polarised): 11 s (6 atoms, 392 k-points, 4 steps) and 18 s (3 atoms, 16×16×16 k-mesh, 5 steps) on 16 vCPUs (Intel Xeon).", "r²SCAN+D4 single point with band energies (6 atoms, 2,048 k-points, bands at 207 k-points, spin-polarised): 29 s on 16 vCPUs (Intel Xeon).", "Together these used 36 vCPU-minutes."]}}